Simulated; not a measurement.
{"formula": "Hf4Zn2In5", "space_group": "P2/m", "property": "relaxed structure and formation energy", "method": {"name": "r²SCAN", "program": "dft", "known_error": "On alloys and other crystals with few anions or none in our tests, it missed measured formation enthalpies by 0.05 eV per atom and volumes by 1.5% on average. Its competing phases and elements may have used any of our builds. Put on one zero, their energies agreed within 0.13 meV per atom in nine of ten, but about one magnetic run in fifty ended in another state."}, "notes": ["A learned potential took the relaxation's first steps, and DFT finished it. No distortion of lower symmetry was looked for, except any that an order of spins or orbitals brings, so the crystal may be unstable against one.", "In our tests the cohesive energies of 22 transition metals missed by 0.4 eV per atom on average, and a compound carries its elements' errors in proportion.", "The states at the Fermi level are averaged over about 0.1 eV.", "A label such as Hf1 counts that element's sites, in the structure's order.", "The formation energy is relative to hcp Hf, hcp Zn and tetragonal In.", "Our list of phases has no other structure of this formula, so none was compared."], "values": {"formation_energy_eV_per_atom": -0.259, "energy_above_hull_meV_per_atom": 12, "cohesive_energy_eV_per_atom": 3.93, "band_gap_eV": 0.0, "states_at_fermi_level_per_eV_per_atom": 0.26, "unenhanced_sommerfeld_coefficient_mJ_per_K2_per_mol_of_atoms": 0.62, "density_g_per_cm3": 10.52, "volume_Å3_per_atom": 20.36, "magnetic_order": "none", "formation_energy_with_spin_orbit_eV_per_atom": -0.262, "band_gap_with_spin_orbit_eV": 0.0, "states_at_fermi_level_with_spin_orbit_per_eV_per_atom": 0.26, "dimensions_of_bonding": 3, "is_polar": false, "nearest_neighbours_Å": {"Zn–Zn": 2.57, "Zn–In": 2.81, "Hf–Zn": 2.84, "In–In": 2.95}, "neighbours": {"Hf1": "4 Zn (2 at 2.84 and 2 at 2.88 Å), 6 In (2 at 3.06, 2 at 3.13 and 2 at 3.14 Å) and 3 Hf (2 at 3.16 and 1 at 3.76 Å)", "Hf2": "2 Zn at 2.86 Å, 8 In at 3.03 to 3.21 Å and 3 Hf (2 at 3.16 and 1 at 3.63 Å)", "Zn": "3 Zn (1 at 2.57 and 2 at 3.16 Å), 2 In at 2.81 and 2.82 Å and 6 Hf (2 at 2.84, 2 at 2.86 and 2 at 2.88 Å)", "In1": "6 In (2 at 2.95, 2 at 2.96 and 2 at 3.16 Å) and 4 Hf at 3.09 Å", "In2": "1 Zn at 2.81 Å, 4 In (1 at 2.96, 1 at 3.09 and 2 at 3.16 Å) and 6 Hf (2 at 3.06, 2 at 3.14 and 2 at 3.21 Å)", "In3": "1 Zn at 2.82 Å, 4 In (1 at 2.95, 1 at 3.09 and 2 at 3.16 Å) and 6 Hf (2 at 3.03, 2 at 3.13 and 2 at 3.14 Å)"}, "lowest_mixture_of_other_formulas": [{"formula": "Hf2Zn2In", "space_group": "Cmmm", "share_of_atoms": 0.455, "formation_energy_eV_per_atom": -0.293, "structure_is_from": "OQMD"}, {"formula": "Hf2In5", "space_group": "P4/mbm", "share_of_atoms": 0.424, "formation_energy_eV_per_atom": -0.251, "structure_is_from": "the Materials Project"}, {"formula": "HfIn", "space_group": "P4/mmm", "share_of_atoms": 0.121, "formation_energy_eV_per_atom": -0.257, "structure_is_by_analogy": true}], "energy_above_that_mixture_meV_per_atom": 12}, "structure": {"cell": {"a": 7.466, "b": 3.161, "c": 9.523, "beta": 94.89}, "sites": [["Hf", "2m", 0.2476, 0, 0.5573], ["Hf", "2m", 0.3313, 0, 0.1264], ["Zn", "2n", 0.4361, 0.5, 0.3704], ["In", "1b", 0, 0.5, 0], ["In", "2n", 0.0608, 0.5, 0.3117], ["In", "2n", 0.3214, 0.5, 0.8404]], "relaxed_in": "r²SCAN", "before_relaxation": {"source": "a calculated one from the Alexandria database", "space_group": "P2/m", "cell": {"a": 7.561, "b": 3.153, "c": 9.623, "beta": 94.77}, "sites": [["Hf", "2m", 0.2459, 0, 0.5583], ["Hf", "2m", 0.3303, 0, 0.1254], ["Zn", "2n", 0.4368, 0.5, 0.3705], ["In", "1b", 0, 0.5, 0], ["In", "2n", 0.0617, 0.5, 0.3118], ["In", "2n", 0.3218, 0.5, 0.8407]]}}, "notes_on_the_results": {"notes": ["The values with spin–orbit coupling rest on a further run, with no atom moved. All the others leave it out. The coupling's change in the states at the Fermi level is only rough, above all near a band's edge, since its tetrahedra aren't corrected for the bands' curvature.", "The hull is built from a list of measured and predicted phases of these elements, in the same method. Most of those were relaxed by a learned potential and then loosely by DFT, which in a few left the potential's cell as it was. Where a further search of such a phase's structure and magnetic order ended lower and lowers the hull, that result counts.", "No lower state came from starting with parallel spins."]}, "run_times": {"relaxation_and_ground_state": ["The learned potential PET-MAD, first guess at the structure, which DFT may not use (11 atoms): 15 s on 4 vCPUs (AMD EPYC).", "r²SCAN single point, 2 runs (11 atoms): 10 s (144 k-points, light settings) and 17 s (48 k-points, spin-polarised) on 4 vCPUs (AMD EPYC).", "r²SCAN single point, 3 runs (11 atoms): from 7 s (400 k-points) to 27 s (144 k-points, spin-polarised, light settings) on 16 vCPUs, summing to 46 s.", "r²SCAN relaxation (11 atoms, 168 k-points, 6 steps): 12 s on 16 vCPUs (AMD EPYC).", "r²SCAN single point with band energies (11 atoms, 192 k-points, bands at 294 k-points): 13 s on 16 vCPUs (AMD EPYC).", "r²SCAN single point with density of states (11 atoms, 108 k-points, 864-point k-mesh for the density of states): 13 s on 16 vCPUs (Intel Xeon).", "r²SCAN+SOC single point with density of states (11 atoms, 108 k-points, 864-point k-mesh for the density of states): 70 s on 16 vCPUs (Intel Xeon).", "Together these used 44 vCPU-minutes."]}}